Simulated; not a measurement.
{"formula": "C8HCsN4O2", "space_group": "P-1", "property": "band gap", "method": {"name": "HSE06, without phonons or spin–orbit coupling, but for the values that name the coupling", "program": "dft", "known_error": "In our tests on 150 semiconductors to which it gave 1 to 4 eV, HSE06 missed the measured gap by 0.3 eV on average, and was up to about 1 eV too narrow in ionic ones."}, "notes": ["HSE06's band edges were sought on its k-mesh, at points where the ground state's bands lie at or near their edges, and where its own levels pointed to a narrower gap. So a place that symmetry doesn't fix is usually taken from those bands, and is only rough.", "Coordinates of k are in the reciprocal axes of the conventional cell."], "structure": {"cell": {"a": 5.764, "b": 9.139, "c": 9.449, "alpha": 111.22, "beta": 89.49, "gamma": 101.67}, "sites": [["Cs", "2i", 0.1181, 0.2826, 0.0066], ["C", "2i", 0.2065, 0.3638, 0.456], ["C", "2i", 0.2571, 0.9294, 0.5864], ["C", "2i", 0.2934, 0.7377, 0.3568], ["C", "2i", 0.3514, 0.4683, 0.719], ["C", "2i", 0.3651, 0.3636, 0.5685], ["C", "2i", 0.4191, 0.0886, 0.2519], ["C", "2i", 0.4462, 0.8553, 0.6094], ["C", "2i", 0.4755, 0.7379, 0.4711], ["O", "2i", 0.1841, 0.0421, 0.678], ["O", "2i", 0.2603, 0.6544, 0.2225], ["N", "2i", 0.0792, 0.3618, 0.3606], ["N", "2i", 0.1712, 0.8529, 0.435], ["N", "2i", 0.3044, 0.0369, 0.1374], ["N", "2i", 0.3302, 0.5545, 0.8412], ["H", "2i", 0.041, 0.8867, 0.3871]], "relaxed_in": "r²SCAN+rVV10", "starting_structure": "a calculated one from the Materials Cloud three-dimensional crystals database, as copied in the data set Massive Atomic Diversity"}, "values": {"band_gap_eV": 2.43, "gap_type": "indirect", "valence_top_at": "zone-boundary point k = (0, 0.5, −0.5)", "conduction_bottom_at": "Γ", "least_direct_gap_eV": 2.46, "least_direct_gap_at": "near k = (0, 0.2, −0.53)", "band_gap_with_spin_orbit_eV": 2.43}, "ground_state": {"method": "r²SCAN+rVV10", "program": "dft", "energy_above_hull_meV_per_atom": 283, "band_gap_eV": 1.77, "magnetic_order": "none"}, "notes_on_the_results": {"notes": ["Spin–orbit coupling doesn't change the gap in r²SCAN on this structure, and so is taken not to change HSE06's."]}, "run_times": {"this_property": ["HSE06 single point with band energies (32 atoms, 24 k-points, bands at 6 k-points): 14 s on 32 vCPUs (AMD EPYC).", "r²SCAN single point, 2 runs (32 atoms): 11 s (24 k-points) and 21 s (96 k-points) on 16 vCPUs (Intel Xeon).", "r²SCAN single point with band energies, 2 runs (32 atoms, 24 k-points): 21 s (bands at 44 k-points) and 35 s (bands at 117 k-points) on 16 vCPUs (Intel Xeon).", "r²SCAN+SOC single point with band energies (32 atoms, 24 k-points, with a search for the band edges over many further k-points): 32 s on 16 vCPUs (Intel Xeon).", "Together these used 39 vCPU-minutes.", "Of these, the runs added for a study of the band edges with spin–orbit coupling (methods run: r²SCAN, r²SCAN+SOC) used 32 vCPU-minutes.", "A calculation may also rest on runs that weren't added for it."]}}